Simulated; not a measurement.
{"formula": "Mn5Al2B2", "space_group": "Cmce", "property": "Bader charges", "method": {"name": "r²SCAN, with Bader's analysis of the density", "program": "our DFT code", "known_error": "In our tests on over 100 crystals, our DFT code's and VASP's mean charges of an element differed by 0.01 e in the median, and by about 0.3 e at most, in perchlorates, where our DFT code's match a calculation with all the electrons."}, "notes": ["Sites are numbered by element in the order of the structure's list, and are given only where an element's atoms differ by 0.05 e or more.", "A Bader charge is not an oxidation state: in a salt it's usually smaller, and in an alloy it also counts how the atoms share the space.", "Our own script averages the atoms' charges, and gives any maximum of the density on a bond between two like atoms of a non-metal or metalloid to those atoms.", "Electrons between the atoms, as in an electride, count as an atom's unless the density has a maximum there.", "The remaining notes are on the crystal's structure and ground state.", "r²SCAN can give a metal moments that are too large, or that the real one lacks, and can choose the wrong order."], "structure": {"cell": {"a": 13.573, "b": 5.518, "c": 5.483}, "sites": [["Mn", "4a", 0, 0, 0], ["Mn", "16g", 0.1067, 0.1779, 0.3181], ["Al", "8d", 0.2335, 0, 0], ["B", "8f", 0, 0.1139, 0.6157]], "relaxed_in": "r²SCAN", "starting_structure": "a calculated one from the Alexandria database"}, "values": {"mean_charges_e": {"Mn": 0.13, "Al": 0.58, "B": -0.91}, "charges_of_unlike_sites_e": {"Mn1": 0.31, "Mn2": 0.08}, "mean_basin_volumes_Å3": {"Mn": 12.1, "Al": 12.4, "B": 8.6}}, "ground_state": {"method": "r²SCAN", "program": "our DFT code", "energy_above_hull_meV_per_atom": 108, "magnetic_order": "antiferromagnetic"}, "run_times": {"this_property": ["Our DFT code, r²SCAN single point with Bader charges (36 atoms, 240 k-points, spin-polarised): 3.1 min on 16 vCPUs (AMD EPYC)."]}}